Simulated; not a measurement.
{"formula": "LaCuO2", "space_group": "R-3m", "property": "phonon-limited carrier mobility", "of": {"carriers": "holes"}, "method": {"name": "An attempt at the iterated Boltzmann equation with all phonons and electron–phonon matrix elements in PBEsol at the structure given, dipoles and quadrupoles included, on bands that our own script fitted to HSE06's, with spin–orbit coupling in the bands but not in the permittivities", "program": "ABINIT 10.8.3, and our DFT code for HSE06's bands"}, "notes": ["The remaining notes are on the crystal's structure and ground state.", "r²SCAN binds monovalent Cu in oxides too weakly against divalent Cu and the metal, by about 0.1 eV for each Cu atom in our test against measurement. So it makes Cu₂O unstable against CuO and Cu, though the real one is stable.", "r²SCAN puts Cu's and Ag's filled d levels too high, so such a compound's gap is typically 0.8 to 1.5 eV too narrow, and can close."], "caution": "Some of these results are doubtful; see the notes after them.", "values": {"drift_mobility_300K_cm2_per_V_s": null}, "structure": {"cell": {"a": 3.852, "c": 16.89}, "sites": [["La", "3a", 0, 0, 0], ["Cu", "3b", 0, 0, 0.5], ["O", "6c", 0, 0, 0.3937]], "relaxed_in": "r²SCAN", "starting_structure": "a measured one from the Crystallography Open Database"}, "ground_state": {"method": "r²SCAN", "program": "our DFT code", "energy_above_hull_meV_per_atom": 19, "magnetic_order": "none"}, "notes_on_the_results": {"notes": ["No value is given, since our fit of PBEsol's bands to HSE06's misses some of HSE06's levels near the edge by too much. The valleys that are named are PBEsol's, so their places and number may be wrong, above all if it inverts the bands.", "The run's numbers follow all the same, and may be far off. Its mobility at 300 K came out at 5.5 cm²/(V s) as a mean over directions, with 7.5 in the basal plane and 1.5 along c.", "The holes lie in three valleys at the zone-boundary point k = (0.5, 0, 0.5) in the cell's reciprocal vectors. The band's next maximum is 0.11 eV further from the gap, in one valley at the zone-boundary point k = (0, 0, 1.5) in the cell's reciprocal vectors. HSE06 can misplace one valley against another by 0.1 eV, which could change the mobility severalfold.", "Averaged over the holes at 300 K, their conductivity mass is 2.21 mₑ as a mean over directions and their density-of-states mass, for all the valleys together, 8.50 mₑ. The mobility and that conductivity mass imply that they lose their momentum every 6.9 fs.", "With PBEsol's gap widened by 1.58 eV, and without spin–orbit coupling, the electronic permittivity is 4.1 and the static one 12.0 as a mean over directions. The difference between their inverses, 0.16, and the polar phonons' energy set how strongly those of long wavelength scatter. The highest phonon has 87 meV. At shorter wavelengths the scattering keeps more of PBEsol's own screening.", "With a third as many wavevectors for the carriers, the mobility is 191% higher, so the value isn't converged.", "The holes are scattered so strongly that they may be trapped as polarons and hop. Their mobility would then be far lower than this."], "on_the_method": {"known_error": "It leaves out defects, dopants, polarons and two-phonon scattering, and our tests, in which ten mobilities came out 0.7 to 3.2 times those measured, had no run that failed a check, as this one did."}}, "run_times": {"this_property": ["ABINIT, PBEsol search for band valleys with its ground state (4 atoms, bands with spin–orbit coupling): 22 min on 32 vCPUs (Intel Xeon).", "ABINIT, PBEsol DFPT electron–phonon coupling with its ground state and iterative Boltzmann mobilities (4 atoms, 4×4×4 q-mesh, k-meshes up to 14×14×14 near the band edge, bands with spin–orbit coupling): 1.9 h on 60 vCPUs (Intel Xeon)."]}}